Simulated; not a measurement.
{"formula": "NbMoSe4", "space_group": "P-6m2", "property": "orbital make-up of the electronic states", "method": {"name": "r²SCAN+rVV10, with Löwdin's projections of the states", "program": "our DFT code", "known_error": "In our tests on 61 crystals, our DFT code and VASP agreed within 0.05 eV on a centre and 1 point on a share nine times in ten, but another choice of orbitals often changes a share by 10 to 60% of itself, and typically moves a centre by 0.1 eV, or by 0.3 for an early metal's d and 0.7 for a metal's p."}, "notes": ["Our DFT code projects the states on free atoms' orbitals, made orthogonal by Löwdin's method, and our own script averages over energy, so counts and shares are approximate.", "A shell's centre is the mean energy of the middle 80% of its filled states, over all its element's atoms, and its marks are the means around their 10% and 90% points. Its count includes its share of the bonds, so a formally empty shell has one too.", "Energies are from the Fermi level, and states are counted down to −17 eV. A shell may have gaps between its marks, so its centre is a mean and needn't be a level. Weight in a distant band can pull a mark far out, and the centre too.", "Densities of states are of both spins, and are converged to about 5%, except beside narrow peaks and in dips. Those at the Fermi level are averaged over about 0.1 eV, so beside a steep edge they take in its tail.", "The rest of the states lies in shells that aren't named, such as most elements' outer s, or in no orbital, as between the atoms. Most metals' empty p shells aren't projected on, so their neighbours' counts and shares take in part of that weight.", "These states are calculated without spin–orbit coupling, which would split Se 4p.", "The remaining notes are on the crystal's structure and ground state.", "r²SCAN+rVV10 can give a metal moments that are too large, or that the real one lacks, and can choose the wrong order."], "caution": "Some of these results are doubtful; see the notes after them.", "structure": {"cell": {"a": 3.385, "c": 13.02}, "sites": [["Nb", "1a", 0, 0, 0], ["Mo", "1d", "1/3", "2/3", 0.5], ["Se", "2g", 0, 0, 0.3748], ["Se", "2h", "1/3", "2/3", 0.1303]], "relaxed_in": "r²SCAN+rVV10", "starting_structure": "a calculated one from the Open Quantum Materials Database"}, "values": {"filled_shells": {"Nb 4d": {"electrons_per_atom": 4.1, "centre_eV": -2.91, "lower_mark_eV": null, "upper_mark_eV": -0.6}, "Mo 4d": {"electrons_per_atom": 5.2, "centre_eV": -2.87, "lower_mark_eV": null, "upper_mark_eV": -0.8}, "Se 4p": {"electrons_per_atom": 4.2, "centre_eV": -3.2, "lower_mark_eV": -5.3, "upper_mark_eV": -1.3}}, "states_at_the_fermi_level_per_eV_per_atom": 0.11, "mean_states_per_eV_per_atom_in_ranges_from_the_fermi_level": {"−1.5 to 0 eV": 0.56, "−0.3 to 0 eV": 0.069, "0 to 0.3 eV": 0.33, "0 to 1.5 eV": 0.21}, "shares_at_the_fermi_level_percent": {"Nb 4d": 69, "Se 4p": 21, "Mo 4d": 6, "the rest": 5}, "states_at_the_fermi_level_per_eV_per_atom_of_its_element": {"Nb 4d": 0.47, "Mo 4d": 0.04, "Se 4p": 0.036}}, "ground_state": {"method": "r²SCAN+rVV10", "program": "our DFT code", "energy_above_hull_meV_per_atom": 16, "magnetic_order": "antiferromagnetic"}, "notes_on_the_results": {"notes": ["Part of Nb 4d lies far down, among the s bands, which pull its lower mark down to −8.3 eV, so that isn't given as a value.", "Part of Mo 4d lies far down, among the s bands, which pull its lower mark down to −7.2 eV, so that isn't given as a value.", "Averaged over about 0.1 eV, the curve that gives the ranges' means has 0.210 at its own Fermi level, so the figures at the Fermi level depend much on how the states are smeared and sampled.", "Within 1.5 eV of the Fermi level the density of states, per eV and atom and averaged over about 0.1 eV, is highest (0.95) at −1.05 eV. Within 1.5 eV of the Fermi level it is lowest (0.012) at +0.85 eV.", "The remaining notes are on the crystal's structure and ground state.", "In its magnetic order, a distortion shifts atoms by up to 0.01 Å, which is averaged out in the structure that is given.", "The ground state's bands, in r²SCAN+rVV10, touch or overlap only slightly, and that functional can close a real gap."]}, "run_times": {"this_property": ["Our DFT code, r²SCAN+rVV10 single point with density of states (24 atoms, 99 k-points, 570-point k-mesh for the density of states, spin-polarised): 9.9 min on 16 vCPUs (AMD EPYC)."]}}